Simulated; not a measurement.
{"formula": "ZnMnInS4", "space_group": "Imma", "property": "magnetic ground state among collinear orders", "method": {"name": "r²SCAN", "program": "dft", "known_error": "On metals of V to Ni other than oxides and halides in our tests, it told rightly whether a magnet has a net moment or is an antiferromagnet in 82 of 96, made strong magnets' net moments 14% too large on average, and gave moments to 13 of 22 that have no magnetic order. Its competing phases and elements may have used any of our builds. Put on one zero, their energies agreed within 0.13 meV per atom in nine of ten, but about one magnetic run in fifty ended in another state."}, "notes": ["The moments are spins alone, and a site's is that within a sphere whose radius is about 0.4 of its atom's shortest bond.", "A label such as S1 counts that element's sites, in the structure's order.", "The polarisation is averaged over about 0.1 eV.", "Without a U, r²SCAN can turn an insulating sulfide or selenide with moments into a metal, as r²SCAN did GaV₄S₈ in our tests, though most such metals had no gap in HSE06 either.", "r²SCAN can give a metal moments that are too large, or that the real one lacks, and can choose the wrong order."], "caution": "Some of these results are doubtful; see the notes after them.", "values": {"magnetic_order": "ferromagnetic", "kind_of_order_is_decided_in_this_method": true, "net_moment_μB_per_formula_unit": 4.0, "magnetisation_T": 0.33, "site_moments_μB": {"Mn": 3.81, "S1": -0.04, "S2": -0.04}, "spin_polarisation_at_fermi_level_percent": 100, "whole_band_gap_of_the_insulating_spin_eV": 1.69, "list_of_orders": [{"order": "parallel spins", "energy_meV_per_magnetic_atom": 0}, {"order": "spins opposed in none of the Mn–Mn pairs at 3.68 Å and 1/4 at 6.32 Å", "energy_meV_per_magnetic_atom": 14.6}, {"order": "spins opposed in none of the Mn–Mn pairs at 3.68 Å and half at 6.32 Å", "energy_meV_per_magnetic_atom": 23}, {"order": "spins opposed in all of the Mn–Mn pairs at 3.68 Å and all at 6.32 Å", "energy_meV_per_magnetic_atom": 58}]}, "structure": {"cell": {"a": 7.364, "b": 7.462, "c": 10.196}, "sites": [["Zn", "4e", 0, 0.25, 0.626], ["Mn", "4c", 0.25, 0.25, 0.25], ["In", "4a", 0, 0, 0], ["S", "8h", 0, 0.0193, 0.2535], ["S", "8i", 0.2449, 0.25, 0.0135]], "relaxed_in": "r²SCAN", "starting_structure": "a calculated one from the Alexandria database"}, "ground_state": {"method": "r²SCAN", "program": "dft", "energy_above_hull_meV_per_atom": 51}, "notes_on_the_results": {"notes": ["By their coarse meshes of k-points, the list's energies can be several meV off.", "This is the lowest state found from ten collinear starts. The list's distances and energies, per Mn, are from rougher runs with fewer k-points, on the structure relaxed from parallel spins. With the two compared states relaxed and with the full k-points, the best other state of short period (spins opposed in none of the pairs at 3.68 Å and half at 6.32 Å) lies 25 meV per Mn higher. An order that turns over less often, as with two layers up and two down, or unevenly, as with one spin in four, lies closer to parallel spins, at +13.1 meV per Mn with the full k-points, but isn't counted as the best other state. The list leaves out further states, from +72 up.", "It is a half-metal, with its gap in the minority spin."]}}